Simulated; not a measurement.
{"material": "CuZn(110) on Ti-ended Ti₅Si₃(0001) (Mn₅Si₃ structure)", "family": "metal films on silicides and a germanide", "design": {"metal": "CuZn(110)", "substrate": "Ti5Si3(0001):Ti"}, "interface": "CuZn(110) on Ti-ended Ti₅Si₃(0001) (Mn₅Si₃ structure)", "metal_structure": "caesium chloride", "model": "A clean film on a clean face, at 0 K. It is strained to a common cell with at least six of its atoms to a layer, and never to a smaller one or a multiple of that, even where the two lattices match, so it usually meets the face at many different sites. The work of adhesion is the work to part them, or twice the metal's surface energy if that is less. The contact angle follows from it by the Young–Dupré equation.", "method": "r²SCAN+rVV10 with PAW at 450 eV, in the DFT code. The learned potential PET-MAD searched for the face's reconstruction and the film's placing, and DFT relaxed the lowest that it found, with the ceramic's lower half held and the film's outer layers rigid. There is no dipole correction. Each material's crystal and surface energy, and an insulator's band edges, were calculated once beforehand, and aren't among this design's timed runs.", "check_against_measurements": {"summary": "No measurement of wetting was found for these crystals, so the values are unchecked. On insulating oxides and halides, the same method's changes were 0.73 J/m² off, against 0.84 for predicting none.", "properties": {}}, "warnings": ["This face's ending names its highest atoms, or an ionic crystal's highest cation, which needn't make up its whole outer plane.", "To fit the cell, the film is strained by over 7% in one direction, far more than a thick film would hold. The work to part is that strained film's, while the metal's surface energy, which sets the contact angle and caps the work of adhesion, is the unstrained one.", "The film is perfectly ordered, and none of its elements is let gather at a face. Its contact angle is only formal."], "caution": "Some of these results are doubtful; see the notes after them.", "work_of_adhesion_J_per_m2": 3.23, "work_to_part_J_per_m2": 3.47, "work_to_part_before_sides_relax_J_per_m2": 4.51, "work_to_part_by_PET_MAD_J_per_m2": 3.04, "given_back_as_sides_relax_J_per_m2": {"film": 0.84, "ceramic": 0.2}, "contact_angle_degrees": 0, "metal_surface_energy_J_per_m2": 1.61, "ceramic_surface_energy_mean_of_both_faces_J_per_m2": 2.35, "first_layer_above_highest_ceramic_atom_angstrom": 0.94, "first_layer_to_nearest_ceramic_atom": {"Cu–Ti": {"least_angstrom": 2.51, "mean_angstrom": 2.64, "film_atoms": 12, "film_atoms_near_the_least": 12, "near_means_within_angstrom": 0.35}, "Cu–Si": {"least_angstrom": 2.3, "mean_angstrom": 2.84, "film_atoms": 12, "film_atoms_near_the_least": 7, "near_means_within_angstrom": 0.35}, "Zn–Ti": {"least_angstrom": 2.6, "mean_angstrom": 2.69, "film_atoms": 10, "film_atoms_near_the_least": 10, "near_means_within_angstrom": 0.35}, "Zn–Si": {"least_angstrom": 2.51, "mean_angstrom": 3.09, "film_atoms": 10, "film_atoms_near_the_least": 2, "near_means_within_angstrom": 0.35}}, "in_the_top_angstrom_of_a_cell_of_the_bare_face": "2 Ti", "area_angstrom2": 143.5, "film_principal_strains": [0.0791, 0.012], "angle_as_laid_between_film_shortest_in_plane_bond_and_face_shortest_repeat_degrees": 19.1, "k_mesh": [4, 2, 1], "crystals": ["Ti₅Si₃ is indexed in P63/mcm, with a = 7.432 Å, c = 5.100 Å, as DFT relaxed it. It started from the Crystallography Open Database's entry 1541130, which PET-MAD relaxed first.", "CuZn is indexed in Pm-3m, with a = 2.906 Å, as DFT relaxed it. It started from the Crystallography Open Database's entry 9008814, which PET-MAD relaxed first."], "structure_relaxed_by_PET_MAD": {"cell_angstrom": [[-3.716, 6.436, 0.0], [-14.864, -12.872, 0.0], [0.0, 0.0, 27.294]], "elements": ["Ti", "Ti", "Ti", "Ti", "Ti", "Ti", "Ti", "Ti", "Ti", "Si", "Si", "Si", "Si", "Si", "Si", "Si", "Si", "Si", "Ti", "Ti", "Ti", "Ti", "Ti", "Ti", "Ti", "Ti", "Ti", "Ti", "Ti", "Ti", "Ti", "Ti", "Ti", "Si", "Si", "Si", "Si", "Si", "Si", "Si", "Si", "Si", "Ti", "Ti", "Ti", "Ti", "Ti", "Ti", "Ti", "Ti", "Ti", "Ti", "Ti", "Ti", "Ti", "Ti", "Ti", "Si", "Si", "Si", "Si", "Si", "Si", "Si", "Si", "Si", "Ti", "Ti", "Ti", "Ti", "Ti", "Ti", "Ti", "Ti", "Ti", "Ti", "Ti", "Ti", "Ti", "Ti", "Ti", "Si", "Si", "Si", "Si", "Si", "Si", "Si", "Si", "Si", "Ti", "Ti", "Ti", "Ti", "Ti", "Ti", "Zn", "Zn", "Zn", "Zn", "Zn", "Zn", "Zn", "Zn", "Zn", "Zn", "Zn", "Cu", "Cu", "Cu", "Cu", "Cu", "Cu", "Cu", "Cu", "Cu", "Cu", "Cu", "Zn", "Zn", "Zn", "Zn", "Zn", "Zn", "Zn", "Zn", "Zn", "Zn", "Zn", "Cu", "Cu", "Cu", "Cu", "Cu", "Cu", "Cu", "Cu", "Cu", "Cu", "Cu", "Zn", "Zn", "Zn", "Zn", "Zn", "Zn", "Zn", "Zn", "Zn", "Zn", "Zn", "Cu", "Cu", "Cu", "Cu", "Cu", "Cu", "Cu", "Cu", "Cu", "Cu", "Cu", "Zn", "Zn", "Zn", "Zn", "Zn", "Zn", "Zn", "Zn", "Zn", "Zn", "Zn", "Cu", "Cu", "Cu", "Cu", "Cu", "Cu", "Cu", "Cu", "Cu", "Cu", "Cu"], "positions_angstrom": [[-16.707, -6.435, 5.673], [-5.559, 0.001, 5.673], [-9.275, -6.435, 5.673], [-12.084, -8.059, 5.672], [-4.653, 4.814, 5.672], [-8.369, -1.622, 5.672], [-12.084, -4.812, 5.672], [-15.8, -11.248, 5.672], [-8.368, 1.624, 5.672], [-14.02, -6.435, 5.5], [-2.872, 0.001, 5.5], [-10.304, 0.001, 5.5], [-13.426, -10.383, 5.5], [-5.994, 2.489, 5.5], [-9.71, -3.947, 5.5], [-13.426, -2.487, 5.503], [-17.142, -8.924, 5.503], [-5.994, -2.487, 5.503], [-14.863, -4.291, 6.614], [-3.716, 2.146, 6.614], [-7.431, -4.291, 6.614], [-14.862, -8.58, 6.614], [-3.714, -2.144, 6.614], [-11.146, -2.144, 6.614], [-12.982, -6.435, 8.087], [-1.835, 0.001, 8.087], [-9.267, 0.001, 8.087], [-13.945, -11.282, 8.088], [-6.514, 1.591, 8.088], [-10.23, -4.845, 8.088], [-10.229, -8.026, 8.089], [-17.661, -8.026, 8.089], [-6.513, -1.59, 8.089], [-15.634, -6.436, 8.052], [-4.486, 0.0, 8.052], [-8.202, -6.436, 8.052], [-12.62, -8.986, 8.053], [-5.188, 3.886, 8.053], [-8.904, -2.55, 8.053], [-12.62, -3.885, 8.052], [-16.336, -10.321, 8.052], [-5.188, -3.885, 8.052], [-14.864, -8.581, 9.327], [-3.716, -2.145, 9.327], [-11.148, -2.145, 9.327], [-14.864, -4.291, 9.327], [-3.716, 2.145, 9.327], [-7.432, -4.291, 9.327], [-16.734, -6.448, 10.602], [-5.583, 0.005, 10.619], [-9.289, -6.427, 10.606], [-12.068, -8.038, 10.584], [-4.648, 4.82, 10.634], [-8.356, -1.591, 10.633], [-12.072, -4.832, 10.617], [-0.924, 1.591, 10.625], [-8.366, 1.621, 10.633], [-14.076, -6.446, 10.613], [-2.933, -0.004, 10.636], [-10.356, 0.016, 10.645], [-13.398, -10.342, 10.624], [-5.974, 2.534, 10.637], [-9.678, -3.892, 10.626], [-13.391, -2.53, 10.618], [-2.263, 3.883, 10.615], [-5.967, -2.521, 10.628], [-14.844, -4.306, 11.915], [-3.732, 2.136, 11.981], [-7.418, -4.244, 11.961], [-14.885, -8.606, 11.93], [-3.72, -2.148, 11.977], [-11.136, -2.133, 11.943], [-12.972, -6.424, 13.076], [-1.861, -0.023, 13.125], [-9.257, 0.016, 13.158], [-13.929, -11.278, 13.12], [-6.549, 1.573, 13.128], [-10.237, -4.842, 13.114], [-10.244, -7.948, 13.068], [-2.808, 4.826, 13.065], [-6.532, -1.594, 13.148], [-15.606, -6.465, 13.134], [-4.506, -0.005, 13.174], [-8.144, -6.391, 13.105], [-12.619, -9.007, 13.062], [-5.216, 3.826, 13.263], [-8.914, -2.551, 13.215], [-12.632, -3.817, 13.172], [-1.505, 2.551, 13.205], [-5.205, -3.845, 13.229], [-14.791, -8.654, 14.594], [-3.771, -2.058, 14.688], [-11.105, -2.031, 14.622], [-14.881, -4.305, 14.528], [-3.771, 2.007, 14.741], [-7.409, -4.224, 14.714], [-9.866, -4.096, 15.649], [-13.575, -2.161, 15.617], [-13.75, -6.522, 15.685], [-14.974, 0.02, 15.201], [-17.225, -4.256, 15.897], [-18.526, -6.479, 15.013], [-20.894, -2.318, 15.624], [-21.035, -6.455, 15.775], [-23.246, -11.407, 15.449], [-24.519, -6.437, 15.381], [-12.119, 1.425, 17.508], [-8.374, -1.502, 15.341], [-10.328, 0.052, 15.88], [-12.415, -4.373, 15.507], [-12.641, 0.093, 15.293], [-14.854, -3.71, 17.093], [-16.188, -6.478, 15.456], [-16.014, -2.117, 15.356], [-19.684, -4.44, 15.487], [-21.054, -10.434, 15.706], [-20.922, -4.871, 17.694], [-24.568, -8.91, 15.786], [-8.874, -0.323, 17.68], [-12.047, -0.892, 17.493], [-12.557, -3.208, 17.655], [-14.733, 1.274, 17.643], [-16.77, -2.223, 17.678], [-18.538, -6.189, 17.558], [-15.414, -7.677, 17.513], [-20.485, -7.83, 17.741], [-22.651, -9.153, 17.523], [-19.572, -10.372, 17.597], [-24.91, -7.583, 17.737], [-11.657, 3.678, 17.446], [-10.221, -2.34, 17.231], [-17.119, 0.782, 17.837], [-14.545, -1.208, 17.724], [-16.252, -5.445, 17.84], [-17.728, -8.704, 17.886], [-18.812, -3.652, 17.722], [-19.613, -8.522, 15.56], [-21.869, -11.554, 17.736], [-22.844, -6.431, 17.456], [-9.703, 2.104, 17.546], [-10.406, -2.792, 19.738], [-13.108, -1.622, 19.738], [-14.798, -5.718, 19.738], [-15.811, -0.452, 19.738], [-17.5, -4.548, 19.738], [-19.189, -8.643, 19.738], [-20.202, -3.377, 19.738], [-21.892, -7.473, 19.738], [-23.581, -11.569, 19.738], [-24.594, -6.303, 19.738], [-11.42, 2.474, 19.738], [-8.21, -1.33, 19.738], [-10.913, -0.159, 19.738], [-12.602, -4.255, 19.738], [-13.615, 1.011, 19.738], [-15.304, -3.085, 19.738], [-16.993, -7.181, 19.738], [-18.007, -1.915, 19.738], [-19.696, -6.01, 19.738], [-21.385, -10.106, 19.738], [-22.398, -4.84, 19.738], [-24.087, -8.936, 19.738], [-9.562, -0.744, 21.794], [-12.264, 0.426, 21.794], [-13.953, -3.67, 21.794], [-14.966, 1.596, 21.794], [-16.656, -2.5, 21.794], [-18.345, -6.596, 21.794], [-15.642, -7.766, 21.794], [-21.047, -5.425, 21.794], [-22.736, -9.521, 21.794], [-20.034, -10.691, 21.794], [-25.439, -8.351, 21.794], [-12.771, 3.059, 21.794], [-11.757, -2.207, 21.794], [-17.162, 0.133, 21.794], [-14.46, -1.037, 21.794], [-16.149, -5.133, 21.794], [-17.838, -9.228, 21.794], [-18.851, -3.962, 21.794], [-20.54, -8.058, 21.794], [-22.229, -12.154, 21.794], [-23.243, -6.888, 21.794], [-10.068, 1.888, 21.794]]}, "structure_relaxed_by_DFT": {"cell_angstrom": [[-3.716, 6.436, 0.0], [-14.864, -12.872, 0.0], [0.0, 0.0, 27.294]], "elements": ["Ti", "Ti", "Ti", "Ti", "Ti", "Ti", "Ti", "Ti", "Ti", "Si", "Si", "Si", "Si", "Si", "Si", "Si", "Si", "Si", "Ti", "Ti", "Ti", "Ti", "Ti", "Ti", "Ti", "Ti", "Ti", "Ti", "Ti", "Ti", "Ti", "Ti", "Ti", "Si", "Si", "Si", "Si", "Si", "Si", "Si", "Si", "Si", "Ti", "Ti", "Ti", "Ti", "Ti", "Ti", "Ti", "Ti", "Ti", "Ti", "Ti", "Ti", "Ti", "Ti", "Ti", "Si", "Si", "Si", "Si", "Si", "Si", "Si", "Si", "Si", "Ti", "Ti", "Ti", "Ti", "Ti", "Ti", "Ti", "Ti", "Ti", "Ti", "Ti", "Ti", "Ti", "Ti", "Ti", "Si", "Si", "Si", "Si", "Si", "Si", "Si", "Si", "Si", "Ti", "Ti", "Ti", "Ti", "Ti", "Ti", "Zn", "Zn", "Zn", "Zn", "Zn", "Zn", "Zn", "Zn", "Zn", "Zn", "Zn", "Cu", "Cu", "Cu", "Cu", "Cu", "Cu", "Cu", "Cu", "Cu", "Cu", "Cu", "Zn", "Zn", "Zn", "Zn", "Zn", "Zn", "Zn", "Zn", "Zn", "Zn", "Zn", "Cu", "Cu", "Cu", "Cu", "Cu", "Cu", "Cu", "Cu", "Cu", "Cu", "Cu", "Zn", "Zn", "Zn", "Zn", "Zn", "Zn", "Zn", "Zn", "Zn", "Zn", "Zn", "Cu", "Cu", "Cu", "Cu", "Cu", "Cu", "Cu", "Cu", "Cu", "Cu", "Cu", "Zn", "Zn", "Zn", "Zn", "Zn", "Zn", "Zn", "Zn", "Zn", "Zn", "Zn", "Cu", "Cu", "Cu", "Cu", "Cu", "Cu", "Cu", "Cu", "Cu", "Cu", "Cu"], "positions_angstrom": [[-16.707, -6.435, 5.673], [-5.559, 0.001, 5.673], [-9.275, -6.435, 5.673], [-12.084, -8.059, 5.672], [-4.653, 4.814, 5.672], [-8.369, -1.622, 5.672], [-12.084, -4.812, 5.672], [-15.8, -11.248, 5.672], [-8.368, 1.624, 5.672], [-14.02, -6.435, 5.5], [-2.872, 0.001, 5.5], [-10.304, 0.001, 5.5], [-13.426, -10.383, 5.5], [-5.994, 2.489, 5.5], [-9.71, -3.947, 5.5], [-13.426, -2.487, 5.503], [-17.142, -8.924, 5.503], [-5.994, -2.487, 5.503], [-14.863, -4.291, 6.614], [-3.716, 2.146, 6.614], [-7.431, -4.291, 6.614], [-14.862, -8.58, 6.614], [-3.714, -2.144, 6.614], [-11.146, -2.144, 6.614], [-12.982, -6.435, 8.087], [-1.835, 0.001, 8.087], [-9.267, 0.001, 8.087], [-13.945, -11.282, 8.088], [-6.514, 1.591, 8.088], [-10.23, -4.845, 8.088], [-10.229, -8.026, 8.089], [-17.661, -8.026, 8.089], [-6.513, -1.59, 8.089], [-15.634, -6.436, 8.052], [-4.486, 0.0, 8.052], [-8.202, -6.436, 8.052], [-12.62, -8.986, 8.053], [-5.188, 3.886, 8.053], [-8.904, -2.55, 8.053], [-12.62, -3.885, 8.052], [-16.336, -10.321, 8.052], [-5.188, -3.885, 8.052], [-14.864, -8.581, 9.327], [-3.716, -2.145, 9.327], [-11.148, -2.145, 9.327], [-14.864, -4.291, 9.327], [-3.716, 2.145, 9.327], [-7.432, -4.291, 9.327], [-16.738, -6.448, 10.58], [-5.584, 0.002, 10.595], [-9.298, -6.426, 10.572], [-12.068, -8.035, 10.558], [-4.654, 4.817, 10.612], [-8.354, -1.584, 10.614], [-12.066, -4.84, 10.594], [-0.925, 1.584, 10.598], [-8.367, 1.614, 10.605], [-14.08, -6.445, 10.598], [-2.943, -0.006, 10.628], [-10.366, 0.015, 10.633], [-13.398, -10.339, 10.618], [-5.976, 2.529, 10.613], [-9.677, -3.888, 10.606], [-13.389, -2.534, 10.603], [-2.265, 3.881, 10.59], [-5.964, -2.524, 10.607], [-14.842, -4.31, 11.884], [-3.743, 2.142, 11.95], [-7.42, -4.239, 11.926], [-14.893, -8.601, 11.893], [-3.712, -2.167, 11.948], [-11.134, -2.138, 11.914], [-12.973, -6.424, 13.044], [-1.858, -0.018, 13.06], [-9.276, 0.006, 13.098], [-13.94, -11.289, 13.08], [-6.543, 1.556, 13.063], [-10.254, -4.843, 13.053], [-10.266, -7.936, 13.021], [-2.81, 4.834, 12.998], [-6.524, -1.616, 13.085], [-15.603, -6.465, 13.116], [-4.496, -0.016, 13.156], [-8.159, -6.392, 13.058], [-12.628, -9.019, 13.016], [-5.215, 3.826, 13.272], [-8.922, -2.56, 13.214], [-12.645, -3.807, 13.154], [-1.511, 2.555, 13.174], [-5.202, -3.865, 13.225], [-14.797, -8.649, 14.521], [-3.756, -2.103, 14.627], [-11.122, -2.037, 14.562], [-14.885, -4.31, 14.479], [-3.774, 2.014, 14.686], [-7.411, -4.252, 14.63], [-9.862, -4.113, 15.57], [-13.592, -2.152, 15.561], [-13.767, -6.539, 15.644], [-14.977, 0.032, 15.214], [-17.242, -4.246, 15.851], [-18.55, -6.502, 14.977], [-20.887, -2.316, 15.568], [-21.066, -6.457, 15.709], [-23.228, -11.462, 15.384], [-24.544, -6.464, 15.32], [-12.082, 1.404, 17.418], [-8.332, -1.44, 15.277], [-10.328, 0.043, 15.813], [-12.432, -4.362, 15.457], [-12.647, 0.085, 15.22], [-14.884, -3.667, 17.024], [-16.209, -6.466, 15.405], [-16.022, -2.106, 15.268], [-19.69, -4.442, 15.413], [-21.051, -10.471, 15.643], [-20.942, -4.86, 17.604], [-24.566, -8.933, 15.71], [-8.914, -0.342, 17.63], [-12.032, -0.895, 17.415], [-12.617, -3.18, 17.597], [-14.73, 1.356, 17.595], [-16.789, -2.192, 17.586], [-18.492, -6.191, 17.495], [-15.441, -7.681, 17.463], [-20.479, -7.762, 17.694], [-22.625, -9.14, 17.457], [-19.617, -10.335, 17.558], [-24.919, -7.612, 17.66], [-11.666, 3.66, 17.344], [-10.231, -2.39, 17.156], [-17.124, 0.812, 17.747], [-14.552, -1.145, 17.639], [-16.215, -5.442, 17.754], [-17.74, -8.714, 17.804], [-18.838, -3.651, 17.646], [-19.616, -8.544, 15.56], [-21.879, -11.582, 17.655], [-22.891, -6.378, 17.389], [-9.665, 2.114, 17.483], [-10.397, -2.795, 19.652], [-13.099, -1.624, 19.652], [-14.788, -5.72, 19.652], [-15.802, -0.454, 19.652], [-17.491, -4.55, 19.652], [-19.18, -8.646, 19.652], [-20.193, -3.38, 19.652], [-21.882, -7.476, 19.652], [-23.571, -11.571, 19.652], [-24.584, -6.305, 19.652], [-11.41, 2.471, 19.652], [-8.201, -1.332, 19.652], [-10.903, -0.162, 19.652], [-12.592, -4.258, 19.652], [-13.606, 1.008, 19.652], [-15.295, -3.087, 19.652], [-16.984, -7.183, 19.652], [-17.997, -1.917, 19.652], [-19.686, -6.013, 19.652], [-21.375, -10.108, 19.652], [-22.389, -4.843, 19.652], [-24.078, -8.938, 19.652], [-9.552, -0.747, 21.707], [-12.254, 0.423, 21.707], [-13.944, -3.672, 21.707], [-14.957, 1.594, 21.707], [-16.646, -2.502, 21.707], [-18.335, -6.598, 21.707], [-15.633, -7.768, 21.707], [-21.038, -5.428, 21.707], [-22.727, -9.523, 21.707], [-20.024, -10.694, 21.707], [-25.429, -8.353, 21.707], [-12.761, 3.056, 21.708], [-11.748, -2.21, 21.708], [-17.153, 0.131, 21.708], [-14.45, -1.039, 21.708], [-16.139, -5.135, 21.708], [-17.828, -9.231, 21.708], [-18.842, -3.965, 21.708], [-20.531, -8.061, 21.708], [-22.22, -12.156, 21.708], [-23.233, -6.89, 21.708], [-10.059, 1.886, 21.708]]}, "work_of_adhesion_is_capped": "The calculated work to part is larger than the metal's own work of cohesion, so the work of adhesion is the latter. The work to part is the interface's, and a margin of under about 0.1 J/m² doesn't settle which would break first.", "notes_on_the_results": {"known_limit": "The work to part is the strained film's, while the metal's surface energy is the unstrained one. The contact angle, the cap on the work of adhesion and any interface energy therefore mix the two, and may be biased where the strain changes the film's area by over 5%, as it does in this cell. The size of that bias wasn't calculated. ", "warnings": ["The first layer's atoms have moved sideways against one another by 1.0 Å in rms, so that layer has turned or rearranged under the rest of the film, and the results are for that structure. In PET-MAD this placing takes 3.04 J/m² to part, against a median of 3.00 for all 16.", "The ceramic's top, from which the height is taken, is at its highest Ti, and 0.26 Å above the bare face's. Of the atoms in its outer 1 Å, 4 of 6 Ti have risen by 0.14 to 0.26 Å. The rest have kept their heights within 0.1 Å.", "Relaxed from where they part, the two sides would give 3.71 J/m². The work to part is less, since a side lies lower when it's relaxed as it was first made.", "In every placing that PET-MAD tried, some atom left its layer, so this interface is not abrupt."]}, "run_times": ["search of a film's placings with PET-MAD (184 atoms): 370 s on 16 vCPUs (AMD EPYC).", "r²SCAN+rVV10 relaxation of a slab (184 atoms): 326 s on 60 vCPUs (Intel Xeon).", "r²SCAN+rVV10 relaxation of a slab, 6 runs (88 to 96 atoms): 80 to 3,018 s each on 16 vCPUs (AMD EPYC, Intel Xeon)."]}